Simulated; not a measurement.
{"formula": "HgIn4P4S", "space_group": "R3m", "property": "refractive index and optical absorption", "method": {"name": "r²SCAN+rVV10 by independent particles, moved to HSE06's gap, without excitons, local fields, phonons or spin–orbit coupling", "program": "dft", "known_error": "In our tests on 54 crystals with direct gaps over 1.2 eV, it missed the refractive index measured below the gap by 3% on average, while Abbe numbers were about a quarter too high, and absorption near the edge was often only half the measured."}, "notes": ["If p, d or f levels of Hg form a band edge, spin–orbit coupling mixes them, which can shrink the spread between polarisations.", "The onsets share the error of HSE06's gap. In our tests on 150 semiconductors to which it gave 1 to 4 eV, HSE06 missed the measured gap by 0.3 eV on average, and was up to about 1 eV too narrow in ionic ones.", "The remaining notes are on the crystal's structure and ground state.", "Without spin–orbit coupling, a narrow gap in r²SCAN+rVV10 of a compound of Sb, Te, Hg or Tl can be too wide as well as too narrow."], "caution": "Some of these results are doubtful; see the notes after them.", "structure": {"cell": {"a": 4.159, "c": 51.093}, "sites": [["Hg", "3a", 0, 0, 0], ["In", "3a", 0, 0, 0.1974], ["In", "3a", 0, 0, 0.3976], ["In", "3a", 0, 0, 0.5969], ["In", "3a", 0, 0, 0.7975], ["P", "3a", 0, 0, 0.0481], ["P", "3a", 0, 0, 0.2474], ["P", "3a", 0, 0, 0.4477], ["P", "3a", 0, 0, 0.8475], ["S", "3a", 0, 0, 0.6455]], "relaxed_in": "r²SCAN+rVV10", "starting_structure": "a calculated one, made by putting other elements into a structure from the Materials Project or the Crystallography Open Database and relaxing it with the learned potential PET-OMat"}, "values": {"refractive_index_at_long_wavelengths": 2.98, "electronic_permittivity": 8.9, "refractive_index_at_589_nm": 3.28, "refractive_index_at_589_nm_by_polarisation": {"across c": 3.25, "along c": 3.36}, "birefringence_at_long_wavelengths": 0.052, "birefringence_at_589_nm": 0.108, "abbe_number": null, "onset_of_direct_absorption_at_1_per_μm_eV": 1.26, "onset_above_band_gap_eV": 0.08, "onset_of_direct_absorption_at_10_per_μm_eV": 2.59, "direct_absorption_at_589_nm_per_μm": 5.8, "efficiency_of_an_ideal_solar_cell_0.5_μm_thick_by_direct_absorption_percent": 30.3}, "ground_state": {"method": "r²SCAN+rVV10", "program": "dft", "energy_above_hull_meV_per_atom": 26, "magnetic_order": "none"}, "notes_on_the_results": {"notes": ["Every transition is moved up by 0.40 eV, which makes the least direct gap 1.17 eV, as in HSE06. That is also its band gap.", "The transition across r²SCAN+rVV10's least direct gap, at Γ, is allowed: its Kane energy 2|p|²/m is 6.1 eV, as a mean over polarisations (9.1 across c and 0.00 along c). That is summed over the 2 transitions within about 0.03 eV of the lowest. Another strong transition lies only 0.14 eV higher, and isn't counted.", "Some polarisation reaches 1 per μm at 1.21 eV, and at 1.33 eV all of them do, a spread of 0.12 eV. By axis, it is first reached at 1.21 eV across c and 1.33 eV along c.", "Up to 8 eV, the mean ε₂, smoothed, has a peak of 18 at 5.0 eV.", "Light of 589 nm lies above the direct gap, so the index there is the real part of a complex one, which we haven't tested and which can change fast with the wavelength. The mean index rises by 0.2301 from 656 to 486 nm, for an Abbe number of 9.9, which doesn't count, since the crystal absorbs at or near those wavelengths.", "Sunlight (AM1.5G) offers 41.3 mA/cm² above the band gap of 1.17 eV, of which a film 500 nm thick on a mirror, with no reflection at its front, absorbs 37.5. With only the radiative loss of a perfect absorber with that gap, a film's efficiency would be 30.3%."]}, "run_times": {"this_property": ["HSE06 single point with band energies (10 atoms, 100 k-points, bands at 1 k-point): 85 s on 16 vCPUs (AMD EPYC).", "r²SCAN+rVV10 single point with independent-particle optics, 2 runs (10 atoms, 169 k-points): 29 s (1 k-point for the optics, 16 empty bands) and 2.4 min (47 empty bands) on 4 vCPUs (AMD EPYC).", "Together these used 34 vCPU-minutes."]}}